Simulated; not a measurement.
{"formula": "Ca4Se3S", "space_group": "P4/mmm", "property": "lattice thermal conductivity", "of": {"temperature_K": 600}, "method": {"name": "the phonons' Boltzmann equation with three-phonon, four-phonon and isotope scattering, and wave-like tunnelling between branches, on forces from r²SCAN+rVV10", "program": "The DFT code, phono3py 4.13 and FourPhonon 1.3, with our own scripts for the force constants", "known_error": "In our test of r²SCAN near 300 K on 44 crystals that are bonded in three dimensions, it lay typically 13% above single crystals' measured values and 50% above polycrystals', and one in ten was off by a factor of 2."}, "notes": ["Se and S are ordered here on sites with like surroundings, over which a real sample may mix them at random. The conductivity is the ordered model's. Scattering by disorder is left out, so the disordered alloy's may be several times lower, above all where it mixes unlike masses.", "The conductivity is a mean over directions, for the perfect lattice as it is at 0 K, whether or not that survives to this temperature.", "The force constants were fitted to the forces in 90 randomly displaced supercells, with Born charges found by perturbation theory with r²SCAN.", "The strongest bonds set the cubic forces' share, which says little of a loosely held atom.", "The carriers' medians are weighted by the heat that each mode carries, and that of the free path needn't be the product of the other two. These medians follow whichever modes still carry the heat, so more scattering can raise them.", "Branches are counted from the lowest at each wavevector.", "The phonons' mesh has 1,445 wavevectors, and a listed mode's share of the heat is that of all its equivalent wavevectors together. The modes nearest Γ also stand for the longer waves that the mesh misses, so their shares, and those of the lowest frequencies, depend on the mesh. The four-phonon rates are sampled at random, so the lifetime and share of a mode that is scattered mostly that way can be far off.", "Tunnelling between branches is in the conductivity, and is left out of the shares of the heat and of the medians.", "An element's sites are numbered in the order in which the structure lists them.", "Wavevectors q are in the reciprocal axes of the conventional cell.", "The remaining notes are on the crystal's structure and ground state.", "The gap in r²SCAN+rVV10 is typically 20 to 30% too narrow, by our tests."], "values": {"conductivity_W_per_m_K": 6.1, "conductivity_by_axis_W_per_m_K": {"a": 6.7, "b": 6.7, "c": 4.9}, "isotopically_pure_conductivity_W_per_m_K": 6.3, "conductivity_in_100_nm_grains_W_per_m_K": 4.1, "conductivity_by_axis_within_one_100_nm_grain_W_per_m_K": {"a": 4.6, "b": 4.6, "c": 3.1}, "frequency_below_which_heat_is_carried_in_100_nm_grains_cm-1": {"50%": 95, "90%": 143}, "percent_of_heat_by_the_lowest_three_branches_in_100_nm_grains": 50, "lattice_thermal_diffusivity_mm2_per_s": 3.8, "isochoric_heat_capacity_MJ_per_m3_K": 1.63, "heat_carriers": {"median_free_path_nm": 17, "median_speed_km_per_s": 2.7, "median_lifetime_ps": 7.1, "percent_of_heat_capacity_that_carries_half_the_heat": 2.6}, "frequency_below_which_heat_is_carried_cm-1": {"50%": 72, "90%": 132}, "percent_of_heat_by_frequency_cm-1": {"0 to 20": 16, "20 to 40": 15, "40 to 60": 12, "60 to 80": 13, "80 to 100": 14, "100 to 120": 14, "120 to 140": 9, "140 to 160": 3, "160 to 180": 1, "over 180": 4}, "percent_of_heat_by_branch": {"1": 35, "2": 16, "3": 12, "4": 6, "5": 7, "6": 5, "7 to 24": 18}, "modes_that_carry_the_most_heat": [{"branch": 1, "at": "q = (1/17, 0, 0)", "equivalent_wavevectors": 4, "frequency_cm-1": 14, "speed_km_per_s": 2.9, "lifetime_ps": 360, "percent_of_heat": 5.1}, {"branch": 1, "at": "q = (1/17, 1/17, 0)", "equivalent_wavevectors": 4, "frequency_cm-1": 19, "speed_km_per_s": 2.8, "lifetime_ps": 320, "percent_of_heat": 3.6}, {"branch": 1, "at": "q = (1/17, 1/17, 1/5)", "equivalent_wavevectors": 8, "frequency_cm-1": 26, "speed_km_per_s": 2.9, "lifetime_ps": 150, "percent_of_heat": 3.4}, {"branch": 2, "at": "q = (0, 0, 1/5)", "equivalent_wavevectors": 2, "frequency_cm-1": 17, "speed_km_per_s": 2.9, "lifetime_ps": 280, "percent_of_heat": 2.5}, {"branch": 1, "at": "q = (0, 0, 1/5)", "equivalent_wavevectors": 2, "frequency_cm-1": 17, "speed_km_per_s": 2.9, "lifetime_ps": 280, "percent_of_heat": 2.5}, {"branch": 2, "at": "q = (1/17, 1/17, 0)", "equivalent_wavevectors": 4, "frequency_cm-1": 20, "speed_km_per_s": 2.8, "lifetime_ps": 180, "percent_of_heat": 2.1}, {"branch": 1, "at": "q = (2/17, 1/17, 0)", "equivalent_wavevectors": 8, "frequency_cm-1": 31, "speed_km_per_s": 2.8, "lifetime_ps": 81, "percent_of_heat": 1.4}, {"branch": 3, "at": "q = (1/17, 0, 0)", "equivalent_wavevectors": 4, "frequency_cm-1": 26, "speed_km_per_s": 5.3, "lifetime_ps": 28, "percent_of_heat": 1.3}], "heat_capacity_weighted_anharmonic_linewidth_percent_of_frequency": 2.3, "that_linewidth_without_four_phonon_scattering_percent": 1.2, "cubic_forces_at_classical_thermal_displacements_percent_of_harmonic": 24, "four_phonon_percent_of_heat_carrying_phonons_scattering": 16, "tunnelling_percent_of_conductivity": 4}, "structure": {"cell": {"a": 4.139, "c": 11.698}, "sites": [["Ca", "1a", 0, 0, 0], ["Ca", "1b", 0, 0, 0.5], ["Ca", "2h", 0.5, 0.5, 0.2556], ["Se", "1c", 0.5, 0.5, 0], ["Se", "2g", 0, 0, 0.2518], ["S", "1d", 0.5, 0.5, 0.5]], "relaxed_in": "r²SCAN+rVV10", "starting_structure": "a calculated one from the Open Quantum Materials Database"}, "ground_state": {"method": "r²SCAN+rVV10", "program": "dft", "energy_above_hull_meV_per_atom": 9, "magnetic_order": "none"}, "notes_on_the_results": {"notes": ["The conductivity would be 27% higher without four-phonon scattering, and unchanged in the relaxation-time approximation.", "Our own correction for the longest sound waves, which phono3py's mesh samples poorly, gives 8% of the conductivity.", "The grains' walls are taken to scatter every phonon. The conductivity in grains includes 0.23 W/(m K) of tunnelling, which was calculated again with the walls' scattering added to the modes' widths. The values by axis within one grain include tunnelling.", "Tunnelling isn't calculated again for the mean values without four-phonon scattering and with one isotope of each element, but is held at 0.23 W/(m K).", "By the fitted force constants, the lowest optical mode at Γ is 66 cm⁻¹, moving the atoms mostly perpendicular to c, with 69% of its kinetic energy on Se (69% on Se2) and 31% on Ca (31% on Ca3); and the lowest mode of the waves that double the cell, at Z, is 39 cm⁻¹, moving the atoms mostly perpendicular to c, with 68% of its kinetic energy on Se (35% on Se1 and 33% on Se2) and 32% on Ca (17% on Ca1 and 15% on Ca3). Under 40 cm⁻¹ the fit can be off by tens of cm⁻¹, and can hide a weak instability. A mode can be low because its atoms are heavy, so these shares needn't show which atom is held most loosely.", "A separate calculation of its harmonic spectrum, by frozen waves, found no imaginary mode at its own wavevectors."]}, "run_times": {"this_property": ["Drawing of randomly displaced supercells: 1 s on 4 vCPUs (Intel Xeon).", "r²SCAN+rVV10 single point, 80 runs: from 7 s (32 atoms, 8 k-points) to 18 s (40 atoms, 18 k-points) on 16 vCPUs, summing to 15 min.", "r²SCAN+rVV10 single point, 14 runs (24 atoms, 12 k-points): 15 to 19 s each on 4 vCPUs (AMD EPYC), summing to 4.0 min.", "r²SCAN DFPT permittivity and Born charges with their ground state (8 atoms, 100 k-points, further k-points of its own for the field's response): 15 s on 16 vCPUs (AMD EPYC).", "phono3py and FourPhonon, phonon Boltzmann transport with three-phonon scattering and randomly sampled four-phonon processes, after a fit of force constants to given forces (8 atoms, 1,445 three-phonon q-points): 4.6 min on 16 vCPUs (AMD EPYC).", "Together these used 5.6 vCPU-hours."]}}